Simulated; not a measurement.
{"formula": "La2MgAg4Al3", "space_group": "P-4m2", "property": "electric field gradients and quadrupole couplings", "method": {"name": "r²SCAN", "program": "dft", "known_error": "In our tests on 74 crystals, none a known magnet or with a U, 83 quadrupole couplings lay typically 10% from the measured ones, but small ones can be far off, and in four salts with nearly degenerate d orbitals Fe's Mössbauer splittings were mostly 1.6 to 3 times too large."}, "notes": ["The gradients are for atoms at rest. Vzz is the tensor's principal value of largest size. A coupling is the size of eQVzz/h, for the isotope's tabulated quadrupole moment Q (Stone, IAEA, INDC(NDS)-0833, 2021). A site's number counts its element's sites in the structure's order.", "The gradients are those of the magnetic state, whose order, uneven filling of the orbitals or slight distortion can give a site a gradient or an asymmetry that the structure's symmetry forbids. Where it makes a site's atoms differ, the largest is given. An NQR line leaves out the hyperfine field of that order, which would split it."], "caution": "Some of these results are doubtful; see the notes after them.", "structure": {"cell": {"a": 4.554, "c": 10.593}, "sites": [["La", "2g", 0, 0.5, 0.2599], ["Mg", "1a", 0, 0, 0], ["Ag", "1c", 0.5, 0.5, 0.5], ["Ag", "1d", 0, 0, 0.5], ["Ag", "2g", 0, 0.5, 0.8675], ["Al", "1b", 0.5, 0.5, 0], ["Al", "2g", 0, 0.5, 0.628]], "relaxed_in": "r²SCAN", "starting_structure": "a calculated one from the Alexandria database"}, "values": {"sites": {"La": {"Vzz_1e21_V_per_m2": 6.23, "asymmetry": 0.23, "isotope": "139La", "quadrupole_coupling_size_MHz": 31.1, "highest_NQR_line_MHz": 6.62}, "Mg": {"Vzz_1e21_V_per_m2": 0.91, "asymmetry": 0.0, "isotope": "25Mg", "quadrupole_coupling_size_MHz": 4.4, "highest_NQR_line_MHz": 1.32}, "Ag1": {"Vzz_1e21_V_per_m2": -1.79, "asymmetry": 0.0}, "Ag2": {"Vzz_1e21_V_per_m2": -1.3, "asymmetry": 0.0}, "Ag3": {"Vzz_1e21_V_per_m2": 6.31, "asymmetry": 0.91}, "Al1": {"Vzz_1e21_V_per_m2": 0.09, "asymmetry": 0.0, "Vzz_axis": "along c", "isotope": "27Al", "quadrupole_coupling_size_MHz": 0.32, "highest_NQR_line_MHz": 0.096}, "Al2": {"Vzz_1e21_V_per_m2": 0.34, "asymmetry": 0.26, "Vzz_axis": "along c (towards a neighbouring Ag)", "isotope": "27Al", "quadrupole_coupling_size_MHz": 1.22, "highest_NQR_line_MHz": 0.361}}}, "ground_state": {"method": "r²SCAN", "program": "dft", "energy_above_hull_meV_per_atom": 42, "magnetic_order": "ferromagnetic", "kind_of_order_is_decided_in_this_method": false}, "notes_on_the_results": {"notes": ["By Löwdin's projections, Al1's p orbital along the axis of Vzz holds 0.89 electrons, and the two across it 1.01 each on average; Al2's p orbital along the axis of Vzz holds 0.86 electrons, and the two across it 0.90 each on average. These counts move charge from anions to cations, so they compare only between sites with like neighbours, and to about 0.03 electron. In our tests an imbalance of under 0.2 electron followed the gradient poorly.", "At La, Mg, Ag1, Ag2 and Ag3, a coarser mesh of k-points may change the gradient by up to a quarter, or by 0.04 × 10²¹ V/m² where it is small.", "Where the asymmetry is near 1, Vzz's sign and axis say little.", "The remaining notes are on the crystal's structure and ground state.", "DFT often gives a metal weak moments that the real one lacks, so this one's may not be real."]}, "run_times": {"this_property": ["r²SCAN single point with electric field gradients, 2 runs (10 atoms, spin-polarised): 43 s (800 k-points) and 97 s (1,800 k-points) on 16 vCPUs (AMD EPYC).", "r²SCAN single point (10 atoms, 384 k-points, spin-polarised): 2.2 min on 4 vCPUs (AMD EPYC).", "Together these used 46 vCPU-minutes."]}}